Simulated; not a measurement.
{"material": "amorphous Si₇₀C₁₇B₁₃ at 2.314 g/cm³", "nominal_atomic_percent": {"B": 13.0, "C": 17.0, "Si": 70.0}, "how_its_cells_were_made": "Learned potentials (NEPs) cooled 6 melts of about 100 atoms (starting temperature 2800 to 3400 K) at 6.2 to 25 K/ps, at the stated density. Of several coolings of each, the amorphous one of lowest energy was annealed by the learned potential PET-MAD. The amorphous ones were 4 from NEP89 and 2 from the NEP fitted to PBEsol. VASP, in r²SCAN+rVV10 without spin, then relaxed each glass's atoms at 0 K. Springs hindered gas molecules from forming while it was hot. The density is an input. So fast a quench leaves far more dangling bonds than a real film has, and the composition may really crystallise or unmix.", "cell": "Number 2 of 6. One cell's values scatter about the glass's.", "atoms_in_the_cell": {"B": 14, "C": 17, "Si": 71}, "structure": {"method": "A learned potential's quench, last relaxed in r²SCAN+rVV10 by our DFT code.", "cubic_cell_side_angstrom": 11.902, "positions_angstrom": {"B": [[10.01, 10.4, 1.61], [9.04, 10.02, 3.02], [0.77, 10.87, 5.01], [9.15, 7.64, 4.95], [9.07, 6.18, 4.07], [10.56, 6.77, 4.77], [10.96, 5.28, 4.32], [10.9, 9.11, 6.78], [10.01, 9.38, 0.25], [8.33, 6.15, 2.44], [0.26, 10.65, 6.67], [0.74, 11.52, 8.09], [9.15, 8.91, 6.18], [10.67, 8.33, 5.33]], "C": [[6.12, 4.54, 0.41], [2.1, 1.29, 1.52], [1.37, 10.08, 0.78], [7.43, 2.97, 10.05], [3.25, 4.23, 1.32], [4.49, 2.85, 10.79], [3.42, 1.23, 4.31], [6.12, 0.41, 11.47], [4.91, 9.95, 10.76], [5.82, 0.63, 8.75], [2.84, 0.26, 10.71], [4.13, 11.1, 1.69], [1.53, 3.11, 10.95], [0.27, 3.42, 1.92], [5.31, 1.98, 1.98], [11.67, 0.67, 11.4], [2.99, 2.07, 8.14]], "Si": [[3.28, 5.69, 0.05], [11.83, 6.78, 1.53], [5.99, 1.83, 10.26], [11.64, 2.53, 10.77], [9.34, 4.32, 5.06], [9.59, 6.39, 8.56], [4.69, 6.53, 2.98], [4.7, 0.35, 5.46], [1.83, 3.07, 0.9], [2.58, 11.21, 8.96], [6.81, 1.09, 1.17], [4.41, 8.0, 6.28], [4.79, 3.27, 0.73], [3.74, 0.9, 2.43], [11.57, 3.12, 8.27], [2.98, 4.8, 3.16], [7.35, 1.02, 7.69], [8.59, 10.57, 4.94], [11.19, 9.37, 10.42], [8.04, 8.03, 7.72], [2.27, 7.62, 5.55], [5.7, 10.09, 2.06], [5.78, 8.48, 3.74], [5.51, 4.63, 8.1], [1.49, 8.98, 11.12], [1.1, 6.66, 11.45], [3.91, 3.11, 4.68], [10.0, 10.88, 6.75], [7.58, 3.3, 8.25], [2.23, 9.63, 4.28], [8.26, 8.52, 11.41], [8.82, 6.28, 10.8], [0.53, 1.6, 2.63], [6.51, 5.26, 2.14], [4.08, 7.69, 1.08], [1.43, 7.03, 7.68], [7.53, 11.32, 2.69], [9.76, 5.81, 1.0], [3.47, 3.63, 7.17], [4.18, 0.59, 7.8], [1.52, 0.91, 4.82], [3.44, 9.28, 9.85], [4.49, 9.92, 5.11], [11.21, 9.86, 3.85], [11.34, 11.6, 9.74], [10.71, 0.4, 1.24], [1.47, 4.74, 7.91], [5.9, 8.85, 0.07], [3.65, 7.47, 8.52], [1.61, 4.82, 10.22], [6.21, 11.08, 9.96], [8.17, 2.45, 4.01], [9.16, 11.7, 8.74], [11.78, 9.19, 1.63], [0.53, 4.96, 3.0], [1.49, 0.09, 0.15], [5.87, 6.88, 7.59], [9.57, 4.26, 7.44], [8.96, 2.01, 1.67], [1.26, 1.46, 7.33], [11.29, 8.05, 8.44], [7.45, 4.4, 11.09], [4.38, 11.48, 11.71], [5.99, 3.19, 3.36], [4.9, 4.68, 10.49], [10.59, 3.6, 0.84], [2.84, 9.7, 1.89], [8.01, 9.74, 9.38], [2.93, 2.1, 10.12], [7.17, 0.59, 5.25], [8.1, 8.04, 3.25]]}}, "density": {"method": "It's an input.", "g_per_cm3": 2.31}, "pressure": {"method": "The static pressure at that density, in r²SCAN+rVV10 by our DFT code.", "known_error": "It was within 1.5 GPa of VASP's in 19 films. It depends on the quench, and isn't a prediction of a deposited film's stress.", "gpa": -4.3}, "thermal_conductivity": {"method": "Calculated by the harmonic theory of Allen and Feldman, in r²SCAN+rVV10 without spin, by our plane-wave PAW DFT code. That relaxed the cell's atoms again at its volume, to 0.003 eV/Å, and found its force constants by perturbation theory, at 500 eV and the k-point (¼, ¼, ¼). They were interpolated to 4×4×4 wavevectors. The long-ranged forces of the Born charges are left out in this cell, where the filled and empty levels at that k-point, which may be a defect's, lie within 0.5 eV, and the levels there are smeared by 0.05 eV. A mode's diffusivity sums its couplings to the others by the heat flux, and we gave that sum's delta function a Gaussian's standard deviation of 1.2 meV, which is four spacings of the lower half of the modes. The modes have Bose–Einstein statistics, and the structure is frozen at every temperature. Anharmonicity, the long free paths of sound waves, any electrons' heat and a film's interfaces are left out.", "known_error": "It failed its check, and can read far too low. For 17 films of silicon nitride, silicon and carbon at room temperature, it gave a median 0.7 of the measured value, and 0.4 to 1.0 for eight in ten. It told them apart no better than one constant does. Hydrogenated silicon came out at a third of the measured value, and a bulk diamond-like carbon at under a tenth. Three carbon films read 0.8 to 1.5 at room temperature, and 0.4 to 0.9 at 100 K.", "cautions": ["Some of these results are doubtful; see the notes after them."], "at_300_k_w_per_m_k": 0.735, "along_x_y_and_z_at_300_k_w_per_m_k": [0.76, 0.757, 0.688], "by_temperature_w_per_m_k": {"100 K": 0.384, "150 K": 0.542, "200 K": 0.638, "250 K": 0.697, "300 K": 0.735, "400 K": 0.778, "500 K": 0.799, "600 K": 0.812}, "notes_on_the_results": {"cautions": ["In this cell, halving or doubling the Gaussian changes the value at 100 K by 12%."]}}, "run_times": ["r²SCAN+rVV10 relaxation, perturbation theory and Allen–Feldman sums in our DFT code (102 atoms): 743 s on 16 vCPUs (AMD EPYC)."]}